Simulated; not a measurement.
{"formula": "Mg3Co2O7", "space_group": "Cmc2_1", "property": "effective masses", "method": {"name": "r²SCAN+U without spin–orbit coupling or phonons, as the bare bands' conductivity masses, averaged over each edge's carriers at 300 K", "program": "The DFT code and BoltzTraP2 26.3.1"}, "notes": ["A carrier's mass is the harmonic mean over directions.", "The distance to the next band is the least at one k-point, among the states within 0.1 eV of the edge.", "A density-of-states mass is that of one band with both spins which would hold as many carriers.", "The moments are held in their order, which a real crystal may have lost at 300 K. Another order, even of nearly the same energy, can halve or double a heavy mass.", "Values are capped at 50 mₑ. A heavier mass is only rough, and the interpolation's noise can make it far too light.", "These masses can depend strongly on the U, and with the same U two codes differed by a quarter in one of our tests. Real carriers in such a crystal may hop as small polarons, which are left out.", "Coordinates of k are in the reciprocal axes of the conventional cell.", "The remaining notes are on the crystal's structure and ground state.", "In our tests on oxides, the gap in r²SCAN with a U missed measured ones by 0.5 eV on average, and was about as often too wide as too narrow.", "r²SCAN+U can choose the wrong magnetic order, or give one to a crystal that really has none."], "caution": "Some of these results are doubtful; see the notes after them.", "values": {"electron_mass_mₑ": 1.3, "electron_masses_by_direction_mₑ": {"along b": 0.78, "along c": 0.93, "along a": "over 50"}, "electron_density_of_states_mass_mₑ": 1.3, "effective_density_of_conduction_states_at_300_K_per_cm3": 3.7e+19, "conduction_bottom_at": "zone-boundary point k = (1, 0, 0)", "distance_to_the_next_conduction_band_of_its_spin_eV": 0.13, "distance_to_the_conduction_bottom_of_the_other_spin_eV": 0.82, "hole_mass_mₑ": 5.6, "hole_masses_by_direction_mₑ": {"along a": 4.2, "along c": 5.8, "along b": 8.0}, "hole_density_of_states_mass_mₑ": 6.1, "effective_density_of_valence_states_at_300_K_per_cm3": 3.8e+20, "valence_top_at": "near k = (0.83, 0.17, 0)", "distance_to_the_next_valence_band_of_its_spin_eV": 0.0, "distance_to_the_valence_top_of_the_other_spin_eV": 0.1}, "structure": {"cell": {"a": 17.242, "b": 4.915, "c": 5.189}, "sites": [["Mg", "4a", 0, 0.228, 0], ["Mg", "8b", 0.192, 0.2446, 0.1552], ["Co", "8b", 0.1022, 0.2508, 0.5742], ["O", "4a", 0, 0.3818, 0.6287], ["O", "8b", 0.076, 0.0601, 0.2602], ["O", "8b", 0.1331, 0.4447, 0.8756], ["O", "8b", 0.2031, 0.1366, 0.5321]], "relaxed_in": "r²SCAN+U (U = 2.3 eV on Co)", "starting_structure": "a calculated one from the Materials Project"}, "ground_state": {"method": "r²SCAN+U", "program": "dft", "energy_above_hull_meV_per_atom": 137, "magnetic_order": "ferromagnetic", "kind_of_order_is_decided_in_this_method": false}, "notes_on_the_results": {"notes": ["Electrons, whose edge lies at the zone-boundary point k = (1, 0, 0): 0.78 mₑ along b, 0.93 along c and 86 along a, with a harmonic mean of 1.27. Their density-of-states mass, that of one band with both spins which would hold as many carriers as all their valleys do, is 1.30 mₑ. At the edge's own wavevector, the next band of its spin lies 0.21 eV higher. Among the states within 0.1 eV of the edge, that vertical distance falls to about 0.13 eV. The other spin's edge lies about 0.82 eV higher.", "The gap of these bands, 0.65 eV, is well under HSE06's, 1.60, but HSE06 can overstate the gaps of such compounds, so either may be the nearer.", "The remaining notes are on the crystal's structure and ground state.", "The crystal's relaxation began in space group Cc with 24 atoms in the primitive cell, and ended within 0.03 Å of the higher symmetry of space group Cmc2_1.", "The magnetic order is undecided, since the lowest states are too close to rank with confidence."], "on_the_method": {"known_error": "We have no test on magnets or on bands as narrow as its holes', whose masses depend strongly on the functional and the U, and whose real carriers often hop as small polarons."}}, "run_times": {"this_property": ["r²SCAN+U single point with band energies, 6 runs (24 atoms, 192 k-points, spin-polarised): from 1.8 min (bands at 56 k-points) to 5.5 min (bands at 320 k-points) on 16 vCPUs, summing to 20 min.", "BoltzTraP2, band interpolation and Boltzmann transport (24 atoms, 16 bands, 558 irreducible k-points): 15 s on 4 vCPUs (AMD EPYC).", "Together these used 5.4 vCPU-hours."]}}